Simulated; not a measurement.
{"formula": "LuSb2O4I", "space_group": "P4/mmm", "property": "refractive index and optical absorption", "method": {"name": "r²SCAN by independent particles, moved to HSE06's gap, without excitons, local fields, phonons or spin–orbit coupling", "program": "dft", "known_error": "In our tests on 54 crystals with direct gaps over 1.2 eV, it missed the refractive index measured below the gap by 3% on average, while Abbe numbers were about a quarter too high, and absorption near the edge was often only half the measured."}, "notes": ["If p, d or f levels of Sb and I form a band edge, spin–orbit coupling mixes them, which can shrink the spread between polarisations.", "r²SCAN puts lutetium's filled 4f level too high, so it may form the valence top here or mix into it, where a real crystal's doesn't.", "The onsets share the error of HSE06's gap. In our tests on 31 oxides and halides of Zn, Cd, Ga, In, Ge, Sn or Sb, HSE06's gap was nearly always narrower than the measured one, by 0.55 eV on average.", "The remaining notes are on the crystal's structure and ground state.", "With spin–orbit coupling a gap in r²SCAN is usually too narrow, so it needn't be nearer the real one than the gap without."], "caution": "Some of these results are doubtful; see the notes after them.", "values": {"refractive_index_at_long_wavelengths": 2.59, "electronic_permittivity": 6.7, "refractive_index_at_589_nm": 2.92, "refractive_index_at_589_nm_by_polarisation": {"across c": 2.99, "along c": 2.79}, "birefringence_at_long_wavelengths": 0.095, "birefringence_at_589_nm": 0.193, "abbe_number": null, "onset_of_direct_absorption_at_1_per_μm_eV": 2.13, "onset_above_band_gap_eV": 0.69, "onset_of_direct_absorption_at_10_per_μm_eV": 2.76, "direct_absorption_at_589_nm_per_μm": 0.49, "efficiency_of_an_ideal_solar_cell_0.5_μm_thick_by_direct_absorption_percent": 11.9}, "structure": {"cell": {"a": 3.79, "c": 9.497}, "sites": [["Lu", "1a", 0, 0, 0], ["Sb", "2h", 0.5, 0.5, 0.2525], ["O", "4i", 0, 0.5, 0.1429], ["I", "1b", 0, 0, 0.5]], "relaxed_in": "r²SCAN", "starting_structure": "a calculated one from the Alexandria database"}, "ground_state": {"method": "r²SCAN", "program": "dft", "energy_above_hull_meV_per_atom": 19, "magnetic_order": "none"}, "notes_on_the_results": {"notes": ["Every transition is moved up by 0.44 eV, which makes the least direct gap 2.09 eV, as in HSE06. The band gap in HSE06 is 1.44 eV, and without phonons nothing is absorbed between the two.", "The transition across r²SCAN's least direct gap, at Γ, is allowed: its Kane energy 2|p|²/m is 3.82 eV, as a mean over polarisations (5.7 across c and 0.00 along c). That is summed over the 2 transitions within about 0.03 eV of the lowest.", "Some polarisation reaches 1 per μm at 2.11 eV, and at 2.41 eV all of them do, a spread of 0.30 eV. By axis, it is first reached at 2.11 eV across c and 2.41 eV along c.", "Up to 9 eV, the mean ε₂, smoothed by 0.1 eV, has peaks of 6.7 at 3.6 eV, 11 at 5.6 eV and 4.9 at 7.8 eV.", "Light of 589 nm lies above the direct gap, so the index there is the real part of a complex one, which we haven't tested and which can change fast with the wavelength. The mean index rises by 0.2477 from 656 to 486 nm, for an Abbe number of 7.8, which doesn't count, since the crystal absorbs at or near those wavelengths.", "Sunlight (AM1.5G) offers 31.2 mA/cm² above the band gap of 1.44 eV, of which a film 500 nm thick on a mirror, with no reflection at its front, absorbs 11.6 by direct transitions. With only the radiative loss of a perfect absorber with that gap, a film's efficiency would be 11.9%. With so indirect a gap a real film also absorbs with a phonon's help, as silicon does, and could be far more efficient.", "Spin–orbit coupling, which is left out, narrows the least direct gap by 0.39 eV, and may move the onsets by as much. The absorption at 589 nm could then be much stronger. A solar cell's efficiency could be far from this one.", "The remaining notes are on the crystal's structure and ground state.", "At its size, the gap in r²SCAN is typically 20 to 40% too narrow, by our tests, and can be under half the real one."]}, "run_times": {"this_property": ["HSE06 single point with band energies (8 atoms, 147 k-points, bands at 3 k-points): 12 s on 16 vCPUs (Intel Xeon).", "r²SCAN single point with independent-particle optics (8 atoms, 128 k-points, 82 bands, k·p interpolation between the k-points): 79 s on 4 vCPUs (Intel Xeon).", "r²SCAN single point with independent-particle optics (8 atoms, 128 k-points, 1 k-point for the optics, 18 empty bands): 24 s on 4 vCPUs (Intel Xeon).", "Together these used 10 vCPU-minutes."]}}